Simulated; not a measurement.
{"formula": "Mg30NiVO32", "space_group": "P4/mmm", "property": "relaxed structure and formation energy", "method": {"name": "r²SCAN+U (U = 2.4 eV on Ni and 1 eV on V)", "program": "dft", "known_error": "On oxides and halides with a U in our tests, it missed measured formation enthalpies by 0.03 eV per atom and volumes by 1% on average. Its competing phases and elements may have used any of our builds. Put on one zero, their energies agreed within 0.13 meV per atom in nine of ten, but about one magnetic run in fifty ended in another state."}, "notes": ["A learned potential took the relaxation's first steps, and DFT finished it. No distortion of lower symmetry was looked for, except any that an order of spins or orbitals brings, so the crystal may be unstable against one.", "The hull is built from a list of measured and predicted phases of these elements, in the same method. Most of those were relaxed by a learned potential and then loosely by DFT, which in a few left the potential's cell as it was.", "The energies of the metals with a U, and of O₂, F₂ and Cl₂, each have a shift that is fitted to measured formation enthalpies.", "A label such as Mg1 counts that element's sites, in the structure's order.", "The formation energy is relative to hcp Mg, Ni's fitted energy, V's fitted energy and O₂'s fitted energy.", "In our tests on oxides, the gap in r²SCAN with a U missed measured ones by 0.5 eV on average, and was about as often too wide as too narrow.", "r²SCAN+U can choose the wrong magnetic order, or give one to a crystal that really has none."], "caution": "Some of these results are doubtful; see the notes after them.", "structure": {"cell": {"a": 8.417, "c": 8.417}, "sites": [["Mg", "1a", 0, 0, 0], ["Mg", "1c", 0.5, 0.5, 0], ["Mg", "2e", 0, 0.5, 0.5], ["Mg", "2f", 0, 0.5, 0], ["Mg", "4j", 0.2499, 0.2499, 0], ["Mg", "4k", 0.249, 0.249, 0.5], ["Mg", "8s", 0.2495, 0, 0.2505], ["Mg", "8t", 0.2494, 0.5, 0.2496], ["Ni", "1b", 0, 0, 0.5], ["V", "1d", 0.5, 0.5, 0.5], ["O", "2g", 0, 0, 0.2487], ["O", "2h", 0.5, 0.5, 0.2455], ["O", "4i", 0, 0.5, 0.2497], ["O", "4l", 0.2497, 0, 0], ["O", "4m", 0.2507, 0, 0.5], ["O", "4n", 0.2495, 0.5, 0], ["O", "4o", 0.2453, 0.5, 0.5], ["O", "8r", 0.25, 0.25, 0.2504]], "relaxed_in": "r²SCAN+U (U = 2.4 eV on Ni and 1 eV on V)", "before_relaxation": {"source": "a calculated one from the Materials Project", "space_group": "P4/mmm", "cell": {"a": 8.516, "c": 8.525}, "sites": [["Mg", "1a", 0, 0, 0], ["Mg", "1c", 0.5, 0.5, 0], ["Mg", "2e", 0, 0.5, 0.5], ["Mg", "2f", 0, 0.5, 0], ["Mg", "4j", 0.25, 0.25, 0], ["Mg", "4k", 0.2492, 0.2492, 0.5], ["Mg", "8s", 0.2498, 0, 0.2504], ["Mg", "8t", 0.2495, 0.5, 0.2496], ["Ni", "1b", 0, 0, 0.5], ["V", "1d", 0.5, 0.5, 0.5], ["O", "2g", 0, 0, 0.2484], ["O", "2h", 0.5, 0.5, 0.2452], ["O", "4i", 0, 0.5, 0.2496], ["O", "4l", 0.25, 0, 0], ["O", "4m", 0.2509, 0, 0.5], ["O", "4n", 0.2497, 0.5, 0], ["O", "4o", 0.2451, 0.5, 0.5], ["O", "8r", 0.2501, 0.2501, 0.2504]]}}, "values": {"formation_energy_eV_per_atom": -2.961, "energy_above_hull_meV_per_atom": 16, "band_gap_eV": 1.78, "density_g_per_cm3": 3.76, "volume_Å3_per_atom": 9.32, "magnetic_order": "ferromagnetic", "kind_of_order_is_decided_in_this_method": false, "net_moment_μB_per_formula_unit": 5.0, "dimensions_of_bonding": 3, "is_polar": false, "nearest_neighbours_Å": {"Mg–O": 2.06, "Ni–O": 2.11, "V–O": 2.14}, "neighbours": {"Mg1, Mg2, Mg3, Mg4, Mg5, Mg6, Mg7 and Mg8": "6 O at 2.06 to 2.11 Å [MgO₆ octahedron]", "Ni": "6 O (4 at 2.11 and 2 at 2.12 Å) [NiO₆ octahedron]", "V": "6 O at 2.14 Å [VO₆ octahedron]", "O1 and O5": "5 Mg at 2.09 to 2.10 Å and 1 Ni at 2.11 to 2.12 Å", "O2 and O7": "5 Mg at 2.06 to 2.11 Å and 1 V at 2.14 Å", "O3, O4, O6 and O8": "6 Mg at 2.10 to 2.11 Å"}, "shortest_distances_of_other_pairs_Å": {"Mg–Ni": 2.96, "Mg–Mg": 2.97, "Mg–V": 2.98}, "lowest_mixture_of_other_formulas": [{"formula": "MgO", "space_group": "Fm-3m", "share_of_atoms": 0.875, "formation_energy_eV_per_atom": -3.047, "structure_is_from": "the Materials Project"}, {"formula": "Mg3NiO4", "space_group": "Pm-3m", "share_of_atoms": 0.062, "formation_energy_eV_per_atom": -2.607, "structure_is_from": "the Materials Project"}, {"formula": "MgV2O4", "space_group": "I4_1/a", "share_of_atoms": 0.055, "formation_energy_eV_per_atom": -2.7, "structure_is_from": "the Materials Project"}, {"formula": "Ni", "share_of_atoms": 0.008}], "energy_above_that_mixture_meV_per_atom": 16}, "notes_on_the_results": {"notes": ["The lowest orders that were compared lie within 1 meV per magnetic atom of each other, so in this method the crystal would order only below about 10 K, if at all, unless other pairs of spins couple more strongly.", "Through its 6 O, each Mg shares edges with 10 to 12 Mg, 0 to 1 Ni and 0 to 1 V, and corners with 2 to 6 Mg (Mg–O–Mg 178 to 180°), 0 to 2 Ni and 0 to 2 V. Through its 6 O, Ni shares edges with 12 Mg, and corners with 6 Mg. Through its 6 O, V shares edges with 12 Mg, and corners with 6 Mg.", "The lowest calculated mixture of competing phases rests on the fitted energy of Ni, with which that metal's compounds are usually off by 0.1 eV for each of its atoms, and seldom by over 0.3. Alloys and other metal-rich compounds of Ni are left out in r²SCAN+U, and one of them might lower the mixture.", "The magnetic order is undecided, since the lowest states are too close to rank with confidence.", "Occupations of the d shells' natural orbitals, out of 1 for each spin, with U = 2.4 eV on Ni and 1 eV on V: Ni, majority 1.00 × 5 and minority 1.00 × 3, 0.15 × 2; V, majority 0.99 × 3, 0.16 × 2 and minority 0.14, 0.13, 0.05 × 3.", "Whether the band gap is direct is left open, since the calculated cell is nearly 32 copies of a smaller one, whose bands it folds together."]}, "run_times": {"relaxation_and_ground_state": ["The learned potential PET-OMat, first guess at the structure, which DFT may not use (64 atoms): 12 s on 4 vCPUs (AMD EPYC).", "r²SCAN+U single point, 12 runs (spin-polarised): from 9 s (64 atoms, 3×3×3 k-mesh, light settings) to 95 s (128 atoms, 75 k-points) on 16 vCPUs, summing to 5.4 min.", "r²SCAN+U relaxation (64 atoms, 3×3×3 k-mesh, spin-polarised, 5 steps): 45 s on 16 vCPUs (Intel Xeon).", "r²SCAN+U single point (64 atoms, 3×3×3 k-mesh, light settings): 10 min on 4 vCPUs (Intel Xeon).", "r²SCAN+U single point with band energies, 2 runs (64 atoms, 150 k-points, spin-polarised): 54 s (bands at 52 k-points) and 64 s (bands at 55 k-points) on 16 vCPUs (AMD EPYC).", "Together these used 2.8 vCPU-hours."]}}